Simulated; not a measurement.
{"formula": "ScRhAu2", "space_group": "P4/mmm", "property": "surface energy and work function", "of": {"face": "(1 0 0)", "termination": "half a plane of RhAu, with ScAu at 1.98 Å beneath it as cut"}, "method": {"name": "r²SCAN on a slab", "program": "dft", "known_error": "In our r²SCAN tests, work functions were 0.2 eV too low on average and up to 0.7 (37 faces of 16 crystals), and five elements' mean surface energies within 21% of measurement; compounds' are untested."}, "notes": ["The surface stress is rough: in our test on one face of a metal, it went from 0.8 to 1.9 N/m with the mesh and the thickness.", "The cut leaves half of one plane on each side, and a face that ends in a whole plane can have very different values.", "The cut breaks 23.9 Rh–Au (2.89 Å), 12.0 Au–Au (2.80 Å), 12.0 Sc–Au (2.89 Å) and 12.0 Sc–Rh (2.80 Å) bonds per nm², for the two new faces together.", "The slab is bare and stoichiometric. A learned potential (PET-OMat) chose its cut and starting positions, from which r²SCAN relaxed it. A reconstruction may have been missed, and no other thickness was tried.", "The values leave out spin–orbit coupling."], "structure": {"cell": {"a": 3.958, "c": 4.225}, "sites": [["Sc", "1a", 0, 0, 0], ["Rh", "1c", 0.5, 0.5, 0], ["Au", "2e", 0, 0.5, 0.5]], "relaxed_in": "r²SCAN", "starting_structure": "a calculated one from the Open Quantum Materials Database", "slab": {"atoms": 32, "thickness_A": 15.8, "surface_cell": {"a": 5.79, "b": 5.79, "gamma": 86.3}}}, "values": {"surface_energy_J_per_m2": 1.78, "work_function_eV": 4.6, "tensile_surface_stress_averaged_over_directions_N_per_m": 1.1, "outer_atoms_move_out_from_slab_middle_A": {"Rh": -0.32, "Au": -0.09}}, "ground_state": {"method": "r²SCAN", "program": "dft", "energy_above_hull_meV_per_atom": 0, "magnetic_order": "none"}, "notes_on_the_results": {"notes": ["Another cut of this face gives 1.74 J/m², as the mean of its two sides."]}, "run_times": {"this_property": ["The learned potential PET-OMat, first guess at the structure, which DFT may not use (4 atoms): 12 s on 4 vCPUs (AMD EPYC).", "The learned potential PET-OMat, screening and relaxations of candidate slabs, 3 runs (at most 112 atoms): from 24 s (1 face) to 2.4 min (13 faces) on 16 vCPUs, summing to 3.3 min.", "r²SCAN relaxation in a fixed cell, 5 runs (cell with vacuum): from 20 s (16 atoms, 100 k-points, 4 steps) to 1.8 min (32 atoms, 49 k-points, 4 steps) on 16 vCPUs, summing to 4.2 min.", "r²SCAN single point, 5 runs: from 8 s (8 atoms, 1,700 k-points) to 74 s (32 atoms, 100 k-points, cell with vacuum) on 16 vCPUs, summing to 3.6 min.", "r²SCAN single point, 5 runs: from 25 s (4 atoms, 3,136 k-points) to 2.0 min (16 atoms, 196 k-points, cell with vacuum) on 4 vCPUs (Intel Xeon), summing to 5.1 min.", "Together these used 3.3 vCPU-hours.", "These runs were for 5 cuts of its faces together."]}}